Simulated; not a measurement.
{"formula": "ZrTi3Sb2", "space_group": "Pmc2_1", "property": "magnetic ordering temperature, exchange couplings and magnons", "method": {"name": "r²SCAN linear response, with a classical Monte Carlo", "program": "The DFT code and UppASD 6.0.2"}, "notes": ["The spins are turned slightly, with all the electrons free to relax, and the energy is mapped on E = −Σ J e·e over pairs of unit vectors, so a positive J favours parallel spins.", "The Curie–Weiss temperature is much rougher than an ordering temperature, and can have the wrong sign where couplings compete.", "A coupling's neighbours are the number of such pairs that an atom of its first site has, on average.", "An element's sites are numbered as they come in the structure.", "The values leave out spin–orbit coupling.", "The remaining notes are on the crystal's structure and ground state.", "r²SCAN can give a metal moments that are too large, or that the real one lacks, and can choose the wrong order."], "caution": "Some of these results are doubtful; see the notes after them.", "structure": {"cell": {"a": 4.55, "b": 8.73, "c": 5.883}, "sites": [["Zr", "2a", 0, 0.0433, 0], ["Ti", "2a", 0, 0.2983, 0.478], ["Ti", "2b", 0.5, 0.211, 0.7605], ["Ti", "2b", 0.5, 0.4613, 0.2426], ["Sb", "2a", 0, 0.3806, 0.9491], ["Sb", "2b", 0.5, 0.1318, 0.2965]], "relaxed_in": "r²SCAN", "starting_structure": "a calculated one from the Alexandria database"}, "values": {"neel_temperature_K": 341, "mean_field_temperature_K": 421, "curie_weiss_temperature_K": -81, "model_keeps_the_order": true, "magnon_bandwidth_meV": 308, "fastest_magnon_speed_km_per_s": 80, "slowest_magnon_speed_km_per_s": 58, "mean_spins_with_what_they_induce_μB": {"Ti1": 0.76, "Ti2": 0.98, "Ti3": 0.91}, "chief_couplings": [{"pair": "Ti2–Ti3", "distance_Å": 2.86, "neighbours": 1, "spins": "parallel", "J_meV": 8.5}, {"pair": "Ti2–Ti3", "distance_Å": 3.58, "neighbours": 1, "spins": "opposed", "J_meV": 1.7}, {"pair": "Ti1–Ti2", "distance_Å": 2.92, "neighbours": 2, "spins": "opposed", "J_meV": -23.1}, {"pair": "Ti1–Ti2", "distance_Å": 5.02, "neighbours": 2, "spins": "parallel", "J_meV": 4.8}, {"pair": "Ti1–Ti2", "distance_Å": 5.16, "neighbours": 2, "spins": "parallel", "J_meV": 5.5}, {"pair": "Ti3–Ti3", "distance_Å": 3.02, "neighbours": 2, "spins": "opposed", "J_meV": -5.7}, {"pair": "Ti3–Ti3", "distance_Å": 4.55, "neighbours": 2, "spins": "parallel", "J_meV": 6.7}, {"pair": "Ti1–Ti3", "distance_Å": 3.02, "neighbours": 2, "spins": "parallel", "J_meV": 2.8}, {"pair": "Ti1–Ti3", "distance_Å": 3.46, "neighbours": 2, "spins": "opposed", "J_meV": -10.0}]}, "ground_state": {"method": "r²SCAN", "program": "dft", "energy_above_hull_meV_per_atom": 109, "magnetic_order": "antiferromagnetic"}, "notes_on_the_results": {"notes": ["In this calculation it is a metal. The moment on Zr (0.25 μB) counts as induced, and not as a spin. Induced moments are by Hirshfeld's partitioning.", "All of one atom's couplings add up to: Ti1 +111, Ti2 +127, Ti3 +74.4 meV. In such a sum each counts as positive where it favours this order. The model fades them out between 12 and 24 Å, and each sum is of the faded ones, though the chief couplings are given whole. Couplings that aren't listed change these sums markedly. In the model, parallel spins lie 64 meV per spin above this order, with the structure held.", "In the model this order is stable against every small turn, so no spiral, canting or other order lies lower.", "Moments this small change their size as they turn, which the model leaves out, so the temperatures may be wrong by a factor of two or more.", "The magnons are from linear spin-wave theory without anisotropy. The higher magnons would be broadened by the electrons' spin flips. The model holds these small moments at a fixed size, so its magnons may be far off.", "The response is on a k-mesh of 432 points, with a smearing of 0.1 eV.", "A metal's distant couplings converge slowly. In our test on 142 metals of up to 16 atoms, by the force theorem, a k-mesh 1.5 times as fine, with the couplings faded out by 36 Å, changed the mean-field temperature by a median 1%. It changed those stiffnesses and magnon speeds that we would give as values by a median 3%, and one in ten by over 14%, and it reversed the order's stability against small turns in 9 of the metals.", "The remaining notes are on the crystal's structure and ground state.", "Started from a learned potential's guess instead, DFT relaxes the crystal into another form, with space group Pmc2_1 and 19.81 Å³ per atom, which is 81 meV per atom lower, and which the energy above the hull doesn't count."]}, "run_times": {"this_property": ["r²SCAN single point (12 atoms, 72 k-points, spin-polarised, light settings): 50 s on 4 vCPUs (Intel Xeon).", "r²SCAN single point with exchange couplings (12 atoms, 432 k-points, spin-polarised): 35 min on 16 vCPUs (Intel Xeon).", "UppASD, classical Heisenberg Monte Carlo temperature scan with the model's ground state and spin waves (6 spins and 4,480 couplings per cell, supercells of some thousands of spins): 5.7 min on 4 vCPUs (AMD EPYC).", "Together these used 9.9 vCPU-hours."]}}